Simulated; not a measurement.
{"formula": "La2IrPdAu", "space_group": "P4/nmm", "property": "Mössbauer parameters", "of": {"nucleus": "197Au"}, "method": {"name": "r²SCAN", "program": "dft", "known_error": "Those of linear gold(I) were 11 to 38% too small, and those of square-planar gold(III) up to 1.9 mm/s off, most of all where the measured one is near zero."}, "notes": ["Spin–orbit coupling is left out, which can move the gradients at and beside Ir and Au. In our tests it moved some heavy elements' by next to nothing, and Bi's in Bi₂Se₃ by over half.", "The line was fitted to shifts from −1.47 to +2.45 mm/s, so one outside that range may be further off."], "structure": {"origin_choice": 2, "cell": {"a": 4.281, "c": 13.235}, "sites": [["La", "2c", 0.25, 0.25, 0.1796], ["La", "2c", 0.25, 0.25, 0.6097], ["Ir", "2c", 0.25, 0.25, 0.3843], ["Pd", "2a", 0.75, 0.25, 0], ["Au", "2c", 0.25, 0.25, 0.8624]], "relaxed_in": "r²SCAN", "starting_structure": "a calculated one from the Alexandria database"}, "values": {"sites": {"Au": {"isomer_shift_mm_per_s": null, "quadrupole_splitting_mm_per_s": -2.75, "Vzz_1e21_V_per_m2": -26.0, "asymmetry": 0, "Vzz_axis": "along c"}}}, "ground_state": {"method": "r²SCAN", "program": "dft", "energy_above_hull_meV_per_atom": 79, "magnetic_order": "none"}, "notes_on_the_results": {"notes": ["The parameters are for atoms at rest. Velocities are for the γ ray of 77.3 keV. The splitting has the sign of eQVzz, for the ground level's tabulated quadrupole moment Q of +547 mb (Stone, IAEA, INDC(NDS)-0833, 2021).", "At Au the isomer shift comes out as +7.08 mm/s.", "By Löwdin's projections in the DFT code, Au's d orbitals hold 9.60 electrons, and dxy + dx²−y² − (dxz + dyz)/2 − dz² is −0.04, with z along the axis of Vzz. These counts move charge from anions to cations, so they compare only between sites with like neighbours, and to about 0.03 electron. A positive imbalance makes Vzz more positive, but uneven p orbitals, which aren't counted, often outweigh it.", "The isomer shift is against a source in Pt, from the density at the nucleus by a straight line that is fitted to the measured shifts of 12 sites. It misses those by nearly a fifth of their range, so the shift isn't given as a value."]}, "run_times": {"this_property": ["r²SCAN single point with electric field gradients (10 atoms, 1,600 k-points): 2.1 min on 4 vCPUs (Intel Xeon).", "r²SCAN single point with electric field gradients on a coarser k-mesh as a check (10 atoms, 768 k-points): 1.9 min on 4 vCPUs (Intel Xeon).", "r²SCAN single point (10 atoms, 384 k-points): 52 s on 4 vCPUs (Intel Xeon).", "Together these used 19 vCPU-minutes."]}}